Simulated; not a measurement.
{"formula": "SrCo2Fe(PO4)3", "space_group": "Imma", "property": "band gap and magnetic moments under pressure", "method": {"name": "r²SCAN+U (U = 2.3 eV on Co and 2.5 eV on Fe), from cells of slightly less and more volume with the shape and atoms relaxed, at 0 K", "program": "dft", "known_error": "In our tests of r²SCAN on nine mostly stiff crystals without moments, the gap's dE/d ln V was on average 1.0 eV from the measured one and its dE/dP 7 meV per GPa, though a soft crystal's error per GPa can be many times that, and those tests say nothing of a magnet's slopes."}, "notes": ["The remaining notes are on the crystal's structure and ground state.", "In our tests on oxides, the gap in r²SCAN with a U missed measured ones by 0.5 eV on average, and was about as often too wide as too narrow.", "r²SCAN+U can choose the wrong magnetic order, or give one to a crystal that really has none."], "caution": "Some of these results are doubtful; see the notes after them.", "values": {"gap_slope_with_pressure_meV_per_GPa": -3.0, "gap_slope_with_log_volume_eV": 0.36, "least_direct_gap_slope_with_log_volume_eV": 0.36, "log_moment_slope_with_log_volume": 0.04, "hydrostatic_bulk_modulus_GPa": 117}, "structure": {"cell": {"a": 10.425, "b": 13.293, "c": 6.563}, "sites": [["Sr", "4e", 0, 0.25, 0.4041], ["Co", "8g", 0.25, 0.6329, 0.25], ["Fe", "4a", 0, 0, 0], ["P", "4e", 0, 0.25, 0.9102], ["P", "8g", 0.25, 0.0722, 0.25], ["O", "8h", 0, 0.1564, 0.046], ["O", "8i", 0.1172, 0.25, 0.765], ["O", "16j", 0.1386, 0.0043, 0.7957], ["O", "16j", 0.2105, 0.1359, 0.4323]], "relaxed_in": "r²SCAN+U (U = 2.3 eV on Co and 2.5 eV on Fe)", "starting_structure": "a calculated one from the Materials Cloud three-dimensional crystals database, as copied in the data set Massive Atomic Diversity"}, "ground_state": {"method": "r²SCAN+U", "program": "dft", "energy_above_hull_meV_per_atom": 0, "band_gap_eV": 1.8, "magnetic_order": "antiferromagnetic"}, "notes_on_the_results": {"notes": ["With 2% less and more volume (steps of 0.02 in ln V), and the shape and atoms relaxed, in the same magnetic order, the pressure changes by +2.45 and −2.23 GPa, which is a bulk modulus of 117 GPa. Each 1% of volume changes a by 0.27%, b by 0.34% and c by 0.39%.", "The r²SCAN+U gap changes by −10 meV when squeezed and by +4 meV when stretched, so dE/d ln V is 0.36 eV and dE/dP is −3.0 meV per GPa. The two sides differ, so that slope is rough.", "The gap stays direct, so the least direct gap has nearly the same slope.", "The integral of the spin density's size, which is 0.56 μB per atom, changes by −0.09% when squeezed and by +0.08% when stretched, so d ln m/d ln V is 0.04.", "A slope of under 1 eV in the volume is within the method's error, so even its sign is unsure."]}, "run_times": {"this_property": ["r²SCAN+U relaxation in a fixed cell, 6 runs (76 atoms, 54 k-points, spin-polarised): from 1.7 min (2 steps) to 3.5 min (5 steps) on 16 vCPUs (AMD EPYC), summing to 16 min.", "r²SCAN+U single point with band energies, 3 runs (76 atoms, 54 k-points, bands at 20 k-points, spin-polarised): 80 s to 1.8 min each on 16 vCPUs (AMD EPYC), summing to 4.7 min.", "Together these used 5.5 vCPU-hours."]}}